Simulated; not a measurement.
{"formula": "Rb2MnGeS4", "space_group": "Fddd", "property": "magnetic ordering temperature, exchange couplings and magnons", "method": {"name": "r²SCAN+rVV10 fit to collinear orders' energies, with a classical Monte Carlo", "program": "The DFT code and UppASD 6.0.2", "known_error": "On insulators in our tests, it came within a quarter of the measured ordering temperature for 8 of 17, and was mostly too high."}, "notes": ["These values belong to the calculated collinear order, which may well not be the real one, and another order would have others.", "The couplings are from the energies of collinear orders, with the relaxed crystal held. 11 runs were made, in cells of up to 32 atoms. The k-meshes have 10 to 20 points.", "The model leaves out anisotropy, which can hold a collinear order against a small gain.", "The Curie–Weiss temperature is much rougher than an ordering temperature, and can have the wrong sign where couplings compete.", "A coupling's neighbours are the number of such pairs that an atom of its first site has, on average.", "With the same couplings, quantum spins S would have mean-field and Curie–Weiss temperatures (S + 1)/S times as large as these classical ones.", "For Cr, Mn, Fe and Ni, r²SCAN's couplings are about 1.2 to 2.2 times too strong (judging by Alaei et al., arXiv:2504.15764). Classical spins order too low, which partly hides that in the temperature.", "The remaining notes are on the crystal's structure and ground state.", "Without a U, the gap in r²SCAN+rVV10 of a compound with moments on an open d shell can be several times too narrow.", "r²SCAN+rVV10 can choose the wrong magnetic order, or give one to a crystal that really has none."], "caution": "Some of these results are doubtful; see the notes after them.", "structure": {"origin_choice": 2, "cell": {"a": 5.852, "b": 13.163, "c": 23.61}, "sites": [["Rb", "16g", 0.125, 0.125, 0.3034], ["Mn", "8a", 0.125, 0.125, 0.125], ["Ge", "8b", 0.125, 0.125, 0.625], ["S", "32h", 0.1022, 0.2772, 0.8227]], "relaxed_in": "r²SCAN+rVV10", "starting_structure": "a calculated one from the Alexandria database"}, "values": {"neel_temperature_K": null, "mean_field_temperature_K": null, "curie_weiss_temperature_K": -47, "model_keeps_the_order": false, "magnon_bandwidth_meV": null, "mean_spins_with_what_they_induce_μB": {"Mn": 5.0}, "chief_couplings": [{"pair": "Mn–Mn", "distance_Å": 5.85, "neighbours": 2, "spins": "opposed", "J_meV": -4.25}, {"pair": "Mn–Mn", "distance_Å": 6.91, "neighbours": 4, "spins": "25% opposed", "J_meV": -0.05}, {"pair": "Mn–Mn", "distance_Å": 7.2, "neighbours": 4, "spins": "half opposed", "J_meV": -0.15}, {"pair": "Mn–Mn", "distance_Å": 8.06, "neighbours": 4, "spins": "75% opposed", "J_meV": -0.7}]}, "ground_state": {"method": "r²SCAN+rVV10", "program": "dft", "energy_above_hull_meV_per_atom": 48, "magnetic_order": "antiferromagnetic"}, "notes_on_the_results": {"notes": ["They are fitted to E = −Σ J e·e over pairs of unit vectors, so a positive J favours parallel spins. There are 4 couplings, out to 8.1 Å, which take in those of longer bonds. The fit misses the energies by 0.00 meV per spin, where those energies span 11 meV per spin.", "All of one atom's couplings add up to: Mn +9.80 meV. In such a sum each counts as positive where it favours this order. In the model, parallel spins lie 11 meV per spin above this order, with the structure held.", "Cooled in UppASD, the model ends in a spiral or canted state, 0.35 meV per spin below this order. That gain is 6.7% of the cooled state's energy. In that state the Mn–Mn pairs at 8.06 Å that are parallel in this order have a mean cosine of −0.79, and the Mn–Mn pairs at 8.06 Å that are opposed in this order have a mean cosine of −0.82.", "In a classical Monte Carlo (UppASD) the cooled state orders at 18 K, against 40 K in mean field. Since that state isn't the collinear order that was calculated, neither of its temperatures is given as a value."]}, "run_times": {"this_property": ["r²SCAN+rVV10 single point, 9 runs (32 atoms, spin-polarised): from 11 s to 39 s (both of those: 15 k-points) on 16 vCPUs (Intel Xeon), summing to 3.8 min.", "r²SCAN+rVV10 single point, 2 runs (16 atoms, 20 k-points, spin-polarised): 33 to 50 s each on 4 vCPUs (Intel Xeon).", "UppASD, classical Heisenberg Monte Carlo temperature scan with the model's ground state (4 spins and 28 couplings per cell, supercells of some thousands of spins): 26 s on 16 vCPUs (Intel Xeon).", "Together these used 73 vCPU-minutes."]}}